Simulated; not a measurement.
{"formula": "Hf5Ru4Au", "space_group": "P4/mmm", "property": "electric field gradients and quadrupole couplings", "method": {"name": "r²SCAN", "program": "dft", "known_error": "These runs use's own PAW data, which differ from the ground state's."}, "notes": ["The gradients are for atoms at rest. Vzz is the tensor's principal value of largest size. A coupling is the size of eQVzz/h, for the isotope's tabulated quadrupole moment Q (Stone, IAEA, INDC(NDS)-0833, 2021). A site's number counts its element's sites in the structure's order.", "Spin–orbit coupling is left out, which can move the gradients at and beside Hf and Au. In our tests it moved some heavy elements' by next to nothing, and Bi's in Bi₂Se₃ by over half."], "structure": {"cell": {"a": 3.219, "c": 16.79}, "sites": [["Hf", "1a", 0, 0, 0], ["Hf", "2g", 0, 0, 0.1931], ["Hf", "2g", 0, 0, 0.3876], ["Ru", "2h", 0.5, 0.5, 0.0966], ["Ru", "2h", 0.5, 0.5, 0.2908], ["Au", "1d", 0.5, 0.5, 0.5]], "relaxed_in": "r²SCAN", "starting_structure": "a calculated one from the Alexandria database"}, "values": {"sites": {"Hf1": {"Vzz_1e21_V_per_m2": -0.66, "asymmetry": 0.0, "isotope": "177Hf", "quadrupole_coupling_size_MHz": 54.2, "highest_NQR_line_MHz": 11.6}, "Hf2": {"Vzz_1e21_V_per_m2": -1.36, "asymmetry": 0.0, "isotope": "177Hf", "quadrupole_coupling_size_MHz": 111, "highest_NQR_line_MHz": 23.7}, "Hf3": {"Vzz_1e21_V_per_m2": 1.69, "asymmetry": 0.0, "isotope": "177Hf", "quadrupole_coupling_size_MHz": 138, "highest_NQR_line_MHz": 29.5}, "Ru1": {"Vzz_1e21_V_per_m2": 0.5, "asymmetry": 0.0, "isotope": "101Ru", "quadrupole_coupling_size_MHz": 5.53, "highest_NQR_line_MHz": 1.66}, "Ru2": {"Vzz_1e21_V_per_m2": null}, "Au": {"Vzz_1e21_V_per_m2": 2.72, "asymmetry": 0.0, "Vzz_axis": "along c", "isotope": "197Au", "quadrupole_coupling_size_MHz": 35.9, "highest_NQR_line_MHz": 18.0}}}, "ground_state": {"method": "r²SCAN", "program": "dft", "energy_above_hull_meV_per_atom": 39, "magnetic_order": "none"}, "notes_on_the_results": {"notes": ["In 10²¹ V/m², Vzz comes out as −0.14 (asymmetry 0.00) at Ru2. That isn't given as a value, since it changes much with the k-points.", "By Löwdin's projections in the DFT code, Au's d orbitals hold 9.53 electrons, and dxy + dx²−y² − (dxz + dyz)/2 − dz² is 0.00, with z along the axis of Vzz. These counts move charge from anions to cations, so they compare only between sites with like neighbours, and to about 0.03 electron. A positive imbalance makes Vzz more positive, but uneven p orbitals, which aren't counted, often outweigh it.", "The gradient at Au is less sure than the known error says. Those of linear gold(I) were 11 to 38% too small, and those of square-planar gold(III) up to 1.9 mm/s off, most of all where the measured one is near zero.", "At Hf1, Hf2, Hf3 and Ru1, a coarser mesh of k-points may change the gradient by up to a quarter, or by 0.04 × 10²¹ V/m² where it is small."]}, "run_times": {"this_property": ["r²SCAN single point with electric field gradients (10 atoms, 2,352 k-points): 79 s on 4 vCPUs (Intel Xeon).", "r²SCAN single point with electric field gradients on a coarser k-mesh as a check (10 atoms, 1,176 k-points): 2.1 min on 4 vCPUs (Intel Xeon).", "r²SCAN single point (10 atoms, 484 k-points): 75 s on 4 vCPUs (Intel Xeon).", "Together these used 19 vCPU-minutes."]}}